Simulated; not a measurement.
{"property": "capture of carriers at a defect's level", "host": "monoclinic HfO₂", "formula": "HfO2", "space_group": "P2_1/c", "defect": "La on a site of Hf next to Lu on a site of Hf", "symbol": "La_Hf–Lu_Hf", "level": "(0/-1)", "method": "Every value is calculated by DFT, and not measured, in our plane-wave PAW DFT code. Each is under its method's name: the screened hybrid HSE06; DD-r²SCAN, which is r²SCAN with a share of 1/ε∞ = 0.22 of unscreened exact exchange; the middle-range hybrid HISS; or plain r²SCAN, whose gap is too narrow. The cell has 144 sites, on r²SCAN's lattice, with one mean-value k-point and smooth cutoffs centred on 510 eV (HSE06 and HISS) and 540 eV (DD-r²SCAN and r²SCAN). Each charge's start came from a search of many sites, shapes and spins in r²SCAN and HSE06, on an earlier build. HSE06 relaxed those starts. To find two states that a downhill path joins, one charge's structure is then given the other charge and relaxed. Each method relaxed both states at those spins, and followed each along the line through the minima, with closed shells kept unpolarised. Lower electronic states were searched for at both minima's structures, and not at the other points. The points take a looser SCF tolerance than the default, which moved a test's energy by under 0.2 meV. Where the carrier leaves its orbital on the defect, the difference of the two curves is extended as a straight line. Levels have Kumagai and Oba's correction (Phys. Rev. B 89, 195205), and count from that method's own band edges. The ions beyond the cell are added, as a second vibration that a point charge displaces, to the relaxation energies, Huang–Rhys factors, light, barriers and cross-sections. Cross-sections follow Alkauskas, Yan and Van de Walle (Phys. Rev. B 90, 075202), on each method's anharmonic curves. All take HSE06's electron–phonon coupling with the bands within 26 meV of the edge, uncorrected for the cell's charge, and a point charge's Sommerfeld factor at HSE06's harmonic mean mass. That analysis is by our own code. There is no spin–orbit coupling, dispersion term, vibrational entropy or narrowing of the gap by vibrations.", "lab_check": {"result": "This kind missed most of the marks that were set before it was compared with measurements. Only its levels passed. The figures are HSE06's, mostly for Si, Ge and GaN, and no gate oxide or silicon nitride was checked.", "levels": "Passed in HSE06 and DD-r²SCAN, and missed in the other two. 55 of 57 were found, and missed by 0.13 eV on average (10% of the gap), and by up to 0.67. DD-r²SCAN's missed by 0.13, HISS's by 0.18 and r²SCAN's by 0.28. Differences within a host missed by 0.14 eV, which is 90% of their mean size, though those over 0.2 eV had the right sign in 93% of pairs. The only three in oxides (Ga₂O₃ and ZnO) were all about 0.4 eV too shallow (34 to 71% of their depth). HSE06's gaps of GaN and AlN are 8% too narrow, and the other hybrids' 5 to 16% too wide. Oxides' gaps may be further off.", "relaxation_energies": "Missed. 20 were too large by 0.17 eV on average (53% of the measured mean), as an offset and not a factor, and the other hybrids' were larger still. In GaN about 0.07 eV of that comes from how the measured ones are defined. Changes within a host were good to 28%, and those over 0.1 eV had the right sign in 96% of pairs. Ten phonon energies were 37% too low, largely as they leave out the ions beyond the cell.", "light": "Missed. All 16 energies were too low, by 0.45 eV on average (17%; DD-r²SCAN's missed by 12% and HISS's by 11%) and by up to 1.3 in ZnO, though changes over 0.2 eV within a host all had the right sign. Ten widths in GaN were within 11% on average, but their order was unreliable.", "cross_sections": "Missed badly. 30 of 44 got a value. The 16 that release under three times their relaxation energy were off by a median factor of 10, and by up to 10⁵. The other 14 were off by a median factor of about 6,000, and by up to 10¹⁰ or more, nearly all too low, as were all 7 at attractive centres.", "barriers": "Missed. The cross-sections' own had a value for only 11, which missed by 0.02 eV on average, or as much as their size. Of the 16 classical barriers on the curves, 8 were under 0.1 eV, and the rest were 0.12 to 2.3 eV. So a high barrier or a small cross-section here doesn't show that the real capture is slow."}, "known_error": "A random sample, of 69 levels of 25 defects, was repeated in HSE06 in a cell about twice as large, at one k-point. In gaps over 2 eV the levels moved by 0.3% of the gap on average, the relaxation energies by 1.5% of their mean and the barriers by 5% of theirs. In narrower gaps those were 1.3%, 7% and 27%, the last mostly in a few cases. Cross-sections typically moved under twofold, but at worst by over 10⁵ (in Ge). By the later, fuller set of those repeats, about one in nine distances between the minima, and one in seven Huang–Rhys factors, moved by 10% or more. Searching 26 crossings in all coordinates changed their barriers by about 20% of their mean, and lowered 5 by over 0.1 eV. In a small cell, VASP's HSE06 repeated 172 sums of the two relaxation energies to 0.3% of their mean in the wider gaps, and to 0.5% in the narrower. In one more it ended in another electronic state, and was 55% higher. A barrier that rests on an extended curve is rough. Searching 61 defects again, with three times the random moves, found a lower state at 7 of their 183 stable charges (4%).", "definitions": "Q is the mass-weighted distance along the straight line from the higher charge's minimum (x = 0) to the lower's (x = 1). A charge's relaxation energy is its energy at the other's structure above its own minimum. Its phonon energy is from the cell's curvature along Q about that minimum, and its Huang–Rhys factor counts the phonons in its relaxation. A barrier on the curves is the least classical energy at which the two states meet, with the carrier at its band's edge. Tunnelling or a crossing off the line can make a real activation energy far lower, and a repulsive centre's field adds to it. Marcus's is (released − λ)²/4λ, for the mean relaxation energy λ, where the two are within twofold. A capture is inverted if it releases more than the final charge's relaxation energy. Light's energies are vertical ones, between the level and that band's edge. They're given where they lie in the gap and both charges keep the carrier on the defect, and don't show that it glows. A width is at half height, for a Gaussian. It takes one vibration along the line for all those in the cell, and so is narrower than they would give wherever soft and stiff ones both take part. A cross-section is for direct capture by many phonons alone, into one final structure, and is the coefficient over √(3kT/m), with the density-of-states mass. It leaves out capture through excited or hydrogen-like states, other vibrations, Auger capture and light, so a real one can be far larger. The carrier is taken to be in its band, though many oxides trap holes by themselves. A host's atom between the sites, with an empty site beside it, has sometimes just swung aside by about 1 Å, with its bonds whole. A small v is a vacancy.", "notes_with_values_in_HSE06_unless_they_name_another_method": ["In this host HSE06 traps a hole with no defect, about 0.11 eV from its band's edge. So a defect binds one only by as much as its level is deeper than that.", "Some of these results are doubtful; see the notes after them."], "band_gap_eV": {"HSE06": 5.72, "DD-r²SCAN": 6.58, "HISS": 6.58, "r²SCAN": 4.59}, "level_above_valence_band_eV": {"HSE06": 1.47, "DD-r²SCAN": 1.66, "HISS": 1.96, "r²SCAN": 0.4}, "distance_between_the_minima_u½Å": {"HSE06": 6.9, "DD-r²SCAN": 6.87, "HISS": 6.84, "r²SCAN": 6.83}, "longest_move_of_an_atom_Å": {"HSE06": 1.03, "DD-r²SCAN": 1.02, "HISS": 1.02, "r²SCAN": 1.03}, "part_of_each_relaxation_energy_from_ions_beyond_the_cell_eV": 0.28, "states": [{"charge": 0, "net_spin_μB": 0, "structure_in_HSE06": "One O lies between the sites, with 1 O at 1.45 Å, 1 Hf at 2.18 Å and 1 Lu at 2.20 Å. One La lies on a 7-fold site of Hf, with 7 O at 2.24 to 2.45 Å. One Lu lies on a 7-fold site of Hf, with 7 O at 2.10 to 2.36 Å. A 3-fold site of O is empty, 1.00 Å from the O, 3.52 Å from the La and 2.22 Å from the Lu.", "relaxation_is_a_rough_one_from_an_extended_curve_in": "HSE06, DD-r²SCAN, HISS and r²SCAN", "relaxation_energy_eV": {"HSE06": 2.49, "DD-r²SCAN": 2.62, "HISS": 3.31, "r²SCAN": 2.47}, "phonon_energy_meV": {"HSE06": 77, "DD-r²SCAN": 77, "HISS": 84, "r²SCAN": 68}, "Huang_Rhys_factor": {"HSE06": 32.0, "DD-r²SCAN": 34.0, "HISS": 40.0, "r²SCAN": 36.0}}, {"charge": -1, "net_spin_μB": 1, "structure_in_HSE06": "One La lies on a 7-fold site of Hf, with 7 O at 2.23 to 2.44 Å. One Lu lies on a 7-fold site of Hf, with 7 O at 2.10 to 2.43 Å. Those two atoms are 3.46 Å apart.", "relaxation_energy_eV": {"HSE06": 4.21, "DD-r²SCAN": 4.51, "HISS": 4.65, "r²SCAN": 4.1}, "phonon_energy_meV": {"HSE06": 39, "DD-r²SCAN": 40, "HISS": 40, "r²SCAN": 39}, "Huang_Rhys_factor": {"HSE06": 100.0, "DD-r²SCAN": 110.0, "HISS": 110.0, "r²SCAN": 100.0}}], "electron_capture": {"reaction": "La_Hf–Lu_Hf(0) + e⁻ → La_Hf–Lu_Hf(-1)", "centre": "neutral", "energy_released_eV": {"HSE06": 4.25, "DD-r²SCAN": 4.92, "HISS": 4.61, "r²SCAN": 4.19}, "barrier_rests_on_an_extended_curve_in": "HSE06, DD-r²SCAN, HISS and r²SCAN", "barrier_on_the_curves_eV": {"HSE06": 0.0, "DD-r²SCAN": 0.01, "HISS": 0.01, "r²SCAN": 0.0}, "Marcus's_barrier_eV": {"HSE06": 0.06, "DD-r²SCAN": 0.13, "HISS": 0.03, "r²SCAN": 0.06}, "emitted_light_eV": {"DD-r²SCAN": 0.42, "r²SCAN": 0.09}, "no_cross_section": "No usable electron–phonon coupling was obtained."}, "hole_capture": {"reaction": "La_Hf–Lu_Hf(-1) + h⁺ → La_Hf–Lu_Hf(0)", "centre": "attractive", "energy_released_eV": {"HSE06": 1.47, "DD-r²SCAN": 1.66, "HISS": 1.96, "r²SCAN": 0.4}, "barrier_rests_on_an_extended_curve_in": "DD-r²SCAN and r²SCAN", "Marcus's_barrier_eV": {"HSE06": 0.26, "DD-r²SCAN": 0.26, "HISS": 0.25, "r²SCAN": 0.63}, "absorbed_light_that_frees_the_carrier_eV": {"HSE06": 5.68, "DD-r²SCAN": 6.16, "r²SCAN": 4.49}, "doubts_on_the_cross_section": "The coupling was taken at a minimum beyond the stretch over which the curves follow one orbital, so it may be another orbital's. An attractive centre often captures much faster through its hydrogen-like states.", "direct_multiphonon_cross_section_at_300_K_cm²": {"HSE06": 8.5e-24, "DD-r²SCAN": 9.3e-23, "HISS": "under 1e-24", "r²SCAN": "under 1e-24"}, "in_HSE06": {"coupling_eV_per_u½Å": 0.043, "coupling_taken_at": "La_Hf–Lu_Hf(0)", "Sommerfeld_factor_at_300_K": 15.0, "coefficient_at_300_K_cm³_per_s": 5.6e-17, "cross_section_cm²": {"150 K": "under 1e-24", "450 K": 3.8e-20}}}, "agreement_between_methods": {"the_level_lies": {"in the gap's lower half": "HSE06, DD-r²SCAN, HISS and r²SCAN"}, "the_lower_barrier_on_the_curves_is": {"the electron's": "HSE06, DD-r²SCAN, HISS and r²SCAN"}, "the_electron's_capture_is": {"inverted": "HSE06, DD-r²SCAN and r²SCAN", "not inverted": "HISS"}, "the_hole's_capture_is": {"not inverted": "HSE06, DD-r²SCAN, HISS and r²SCAN"}, "range_of_λ_among_the_hybrids_as_percent_of_its_mean": 17}, "atoms_in_HSE06": {"orbital_that_takes_the_carrier": "By Löwdin's projections at x = 0.44 and one k-point, which can make like atoms differ, it has 42% on O2 (mostly p) and 34% on O1 (mostly p), and 4% on the half of the atoms that is furthest from the defect.", "bonds_and_near_distances_that_change_most_Å_from_0_to_-1": ["O1–O2 1.449 → 2.856", "Hf2–O1 3.219 → 2.107", "O1–Hf3 2.955 → 3.906", "O1–Hf1 2.184 → 1.986", "O5–Lu1 2.198 → 2.339", "O12–Hf1 2.125 → 2.260"], "columns": "atom | place at x = 0, in Å from the defect's middle | move to x = 1, in Å | moments at x = 0 and 1, in μB | Bader charges likewise", "nearest_atoms": ["La1 | 2.23 1.13 0.17 | 0.02 0.00 -0.02 | 0.00 0.01 | 2.18 2.18", "Lu1 | 0.04 -1.57 -0.20 | -0.09 0.13 0.07 | 0.00 0.01 | 2.22 2.24", "O1 | -1.13 0.27 -0.49 | -0.04 -0.02 1.03 | 0.00 0.00 | -0.75 -1.36", "O2 | -1.09 -0.30 -1.82 | 0.18 -0.22 -0.38 | 0.00 0.73 | -0.76 -0.87", "O3 | -1.85 -2.44 -0.52 | 0.02 -0.04 -0.05 | 0.00 0.01 | -1.37 -1.37", "O4 | 0.76 -2.95 1.29 | -0.04 0.02 -0.01 | 0.00 0.00 | -1.41 -1.41", "Hf1 | -2.96 1.28 0.13 | 0.10 -0.03 0.12 | 0.00 0.00 | 2.76 2.76", "O5 | 1.18 -3.00 -1.42 | -0.03 0.02 0.00 | 0.00 0.00 | -1.41 -1.41", "O6 | 1.42 -0.36 -1.46 | -0.07 0.00 0.00 | 0.00 0.10 | -1.40 -1.35", "O7 | 4.19 0.13 0.58 | 0.02 0.03 0.00 | 0.00 0.00 | -1.35 -1.35", "O8 | 0.85 -0.38 1.53 | 0.21 -0.02 0.03 | 0.00 0.00 | -1.40 -1.40", "O9 | 3.44 2.93 -0.52 | 0.00 0.02 0.00 | 0.00 0.00 | -1.34 -1.35", "Hf2 | -0.36 0.90 2.58 | -0.07 -0.08 -0.15 | 0.00 0.00 | 2.74 2.77", "O10 | -2.11 1.77 1.99 | -0.08 0.11 0.18 | 0.00 0.00 | -1.37 -1.36", "Hf3 | 0.49 0.90 -2.87 | 0.01 0.01 -0.05 | 0.00 0.00 | 2.77 2.76", "Hf4 | -2.58 -1.82 -2.36 | 0.01 -0.03 -0.04 | 0.00 0.01 | 2.75 2.75", "O11 | -1.24 1.99 -3.15 | -0.05 -0.12 0.05 | 0.00 0.05 | -1.35 -1.34", "O12 | -4.02 2.30 -1.41 | 0.01 -0.01 0.01 | 0.00 0.00 | -1.40 -1.41", "O13 | -0.38 0.03 -4.55 | 0.12 0.17 -0.21 | 0.00 0.00 | -1.37 -1.36"]}, "curves_in_HSE06": {"columns": "x | Q in u½Å | the cell's energy in eV above its own minimum, of La_Hf–Lu_Hf(0) | of La_Hf–Lu_Hf(-1). Brackets mark a point that the curve leaves out, as one charge's electrons are changing their state there or before it, and a dash one that wasn't obtained.", "points": ["-0.23 | -1.59 | 2.662 | –", "-0.18 | -1.26 | 1.448 | –", "-0.13 | -0.89 | 0.631 | –", "-0.09 | -0.61 | 0.260 | (4.653)", "0.00 | 0.00 | 0.000 | (3.926)", "0.11 | 0.77 | 0.256 | 2.771", "0.22 | 1.53 | 0.795 | 1.791", "0.33 | 2.30 | 1.389 | 1.183", "0.44 | 3.07 | 1.899 | 0.834", "0.56 | 3.83 | 2.220 | 0.626", "0.67 | 4.60 | 2.296 | 0.476", "0.78 | 5.37 | (2.228) | 0.304", "0.89 | 6.13 | (2.124) | 0.093", "1.00 | 6.90 | (2.090) | 0.000", "1.14 | 7.88 | (2.322) | 0.206", "1.24 | 8.53 | (2.763) | 0.644", "1.33 | 9.18 | (3.572) | 1.452", "1.42 | 9.78 | (4.778) | 2.659"]}, "host_crystal": {"primitive_cell_Å": ["5.1136 0.0000 -0.0068", "0.0000 5.1816 0.0000", "-0.8647 0.0000 5.2237"], "supercell_matrix": [[-1, 2, -1], [1, 2, 1], [2, -1, -1]], "nearest_image_Å": 12.4, "means_over_directions_in_r²SCAN": {"optical_permittivity": 4.55, "static_permittivity": 17.6, "mean_longitudinal_optical_phonon_meV": 83}, "masses_of_one_band_and_valley_in_HSE06": {"electron": {"density_of_states": 1.6, "harmonic_mean": 1.3}, "hole": {"density_of_states": 3.1, "harmonic_mean": 2.7}}}, "notes_on_the_results": {"notes_with_values_in_HSE06_unless_they_name_another_method": ["This La_Hf–Lu_Hf(-1) lies 0.18 eV above the lowest that was found at that charge, and so is metastable. The level between the two charges' lowest states is at 1.29 eV from the valence band's edge.", "La_Hf–Lu_Hf(-1) is never the lowest charge (a negative U), by at least 0.10 eV: 0 and -2 are equal at 1.19 eV from the valence band's edge.", "In HSE06, DD-r²SCAN, HISS and r²SCAN the carrier changes its orbital on the defect between the minima. The curves keep to one orbital, so barriers beyond that change are less sure.", "In HSE06 and DD-r²SCAN a curve has a hump between the minima, so the straight line is a poor path, and its barriers, phonon energies and cross-sections may be far off.", "In HISS and r²SCAN an atom moves by over 0.6 Å, so one straight vibration describes the change only roughly."]}, "run_times": ["HSE06 relaxation and search for lower electronic states in our DFT code, 4 runs (144 atoms): 33 to 74 s each on one H100.", "HSE06 in our DFT code: both charges' relaxations, the points of both curves, and the searches for lower electronic states (144 atoms): 367 s on one H100.", "HSE06 relaxation of the perfect supercell, and band edges in the primitive cell, in our DFT code (144 atoms): 19 s on one H200.", "HSE06 electron–phonon couplings with the band edges in our DFT code (144 atoms): 70 s on one H100.", "DD-r²SCAN in our DFT code: both charges' relaxations, the points of both curves, and the searches for lower electronic states (144 atoms): 468 s on one H100.", "DD-r²SCAN relaxation of the perfect supercell, and band edges in the primitive cell, in our DFT code (144 atoms): 17 s on one H200.", "HISS in our DFT code: both charges' relaxations, the points of both curves, and the searches for lower electronic states (144 atoms): 619 s on one H100.", "HISS relaxation of the perfect supercell, and band edges in the primitive cell, in our DFT code (144 atoms): 49 s on one H200.", "r²SCAN in our DFT code: both charges' relaxations, the points of both curves, and the searches for lower electronic states (144 atoms): 1,912 s on 32 vCPUs (AMD EPYC 9755).", "r²SCAN relaxation of the perfect supercell, and band edges in the primitive cell, in our DFT code (144 atoms): 20 s on 32 vCPUs (AMD EPYC)."]}